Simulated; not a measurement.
{"formula": "NbFeP2", "space_group": "Pnma", "property": "relaxed structure and formation energy", "method": {"name": "r²SCAN", "program": "dft", "known_error": "On magnetic metals in our tests, it missed measured formation enthalpies by 0.08 eV per atom and volumes by 2% on average. Its competing phases and elements may have used any of our builds. Put on one zero, their energies agreed within 0.13 meV per atom in nine of ten, but about one magnetic run in fifty ended in another state."}, "notes": ["A learned potential took the relaxation's first steps, and DFT finished it. No distortion of lower symmetry was looked for, except any that an order of spins or orbitals brings, so the crystal may be unstable against one.", "The hull is built from a list of measured and predicted phases of these elements, in the same method. Most of those were relaxed by a learned potential and then loosely by DFT, which in a few left the potential's cell as it was.", "In our tests the cohesive energies of 22 transition metals missed by 0.4 eV per atom on average, and a compound carries its elements' errors in proportion.", "The states at the Fermi level are averaged over about 0.1 eV.", "A label such as P1 counts that element's sites, in the structure's order.", "The formation energy is relative to bcc Nb, ferromagnetic bcc Fe and black P (measured enthalpies usually start from red P or else from white P, which lies higher).", "Our list of phases has no other structure of this formula, so none was compared.", "r²SCAN puts the magnetic metals Cr, Fe and Co too low in energy beside many of their compounds, so one that has been made can seem unstable, most of all where that element is among its competing phases. In our tests, the formation energies of CoSb, Co₂P, Zr₂Co, HfCo₂, FeGe, FeSi and Cr₃Si lay about 0.1 to 0.2 eV per atom above measured ones, but those of Pt's alloys with Cr or Fe (CrPt₃, FePt, FePt₃ and Fe₃Pt) lay about as far below.", "r²SCAN can give a metal moments that are too large, or that the real one lacks, and can choose the wrong order."], "structure": {"cell": {"a": 5.497, "b": 3.3, "c": 12.308}, "sites": [["Nb", "4c", 0.0109, 0.25, 0.1701], ["Fe", "4c", 0.0122, 0.25, 0.4176], ["P", "4c", 0.1448, 0.25, 0.6918], ["P", "4c", 0.1981, 0.25, 0.9622]], "relaxed_in": "r²SCAN", "before_relaxation": {"source": "a calculated one from the Alexandria database", "space_group": "Pnma", "cell": {"a": 5.385, "b": 3.395, "c": 12.12}, "sites": [["Nb", "4c", 0.0074, 0.25, 0.1709], ["Fe", "4c", 0.0029, 0.25, 0.4124], ["P", "4c", 0.1388, 0.25, 0.6868], ["P", "4c", 0.224, 0.25, 0.9562]]}}, "values": {"formation_energy_eV_per_atom": -0.698, "energy_above_hull_meV_per_atom": 80, "cohesive_energy_eV_per_atom": 5.17, "band_gap_eV": 0.0, "states_at_fermi_level_per_eV_per_atom": 0.45, "unenhanced_sommerfeld_coefficient_mJ_per_K2_per_mol_of_atoms": 1.06, "density_g_per_cm3": 6.27, "volume_Å3_per_atom": 13.95, "magnetic_order": "ferromagnetic", "kind_of_order_is_decided_in_this_method": true, "net_moment_μB_per_formula_unit": 1.83, "dimensions_of_bonding": 3, "is_polar": false, "nearest_neighbours_Å": {"Fe–P": 2.27, "Nb–P": 2.52}, "neighbours": {"Nb": "7 P (4 at 2.52, 2 at 2.59 and 1 at 2.76 Å), 3 Fe (1 at 2.95, 1 at 2.96 and 1 at 3.05 Å) and 4 Nb (2 at 3.30 and 2 at 3.38 Å)", "Fe": "5 P (1 at 2.27, 2 at 2.30 and 2 at 2.36 Å), 2 Fe at 2.62 Å and 3 Nb (1 at 2.95, 1 at 2.96 and 1 at 3.05 Å)", "P1": "2 Fe at 2.30 Å and 4 Nb at 2.52 Å", "P2": "3 Fe (1 at 2.27 and 2 at 2.36 Å) and 3 Nb (2 at 2.59 and 1 at 2.76 Å)"}, "lowest_mixture_of_other_formulas": [{"formula": "FeP", "space_group": "Pnma", "share_of_atoms": 0.5, "formation_energy_eV_per_atom": -0.45, "structure_is_from": "the Materials Project"}, {"formula": "NbP", "space_group": "I4_1md", "share_of_atoms": 0.5, "formation_energy_eV_per_atom": -1.107, "structure_is_from": "the Materials Project"}], "energy_above_that_mixture_meV_per_atom": 80}, "notes_on_the_results": {"notes": ["Through its 7 P, Nb shares faces with 2 Nb and 1 Fe, edges with 4 Nb and 2 Fe, and corners with 4 Nb and 10 Fe. Through its 5 P, Fe shares a face with 1 Nb, edges with 2 Nb and 4 Fe, and corners with 10 Nb.", "The relaxed crystal is itself among the listed phases, one built by analogy with a form of NbNiP₂."]}, "run_times": {"relaxation_and_ground_state": ["The learned potential PET-OMat, first guess at the structure, which DFT may not use (16 atoms): 7 s on 4 vCPUs (AMD EPYC).", "r²SCAN single point, 2 runs (16 atoms): 15 s (216 k-points, light settings) and 36 s (48 k-points, spin-polarised) on 4 vCPUs.", "r²SCAN single point, 20 runs (spin-polarised): from 9 s (16 atoms, 192 k-points, light settings) to 55 s (32 atoms, 108 k-points, light settings) on 16 vCPUs, summing to 7.9 min.", "r²SCAN relaxation, 6 runs: from 16 s (16 atoms, 160 k-points, 8 steps) to 93 s (32 atoms, 108 k-points, spin-polarised, 8 steps) on 16 vCPUs, summing to 4.7 min.", "r²SCAN single point with band energies (16 atoms, 384 k-points, bands at 202 k-points, spin-polarised): 31 s on 16 vCPUs (AMD EPYC).", "Together these used 3.6 vCPU-hours."]}}